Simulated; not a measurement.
{"formula": "Tl3PO4", "space_group": "P6_3", "property": "orbital make-up of the electronic states", "method": {"name": "r²SCAN, with Löwdin's projections of the states", "program": "our DFT code", "known_error": "In our tests on 61 crystals, our DFT code and VASP agreed within 0.05 eV on a centre and 1 point on a share nine times in ten, but another choice of orbitals often changes a share by 10 to 60% of itself, and typically moves a centre by 0.1 eV, or by 0.3 for an early metal's d and 0.7 for a metal's p."}, "notes": ["Our DFT code projects the states on free atoms' orbitals, made orthogonal by Löwdin's method, and our own script averages over energy, so counts and shares are approximate.", "A shell's centre is the mean energy of the middle 80% of its filled states, over all its element's atoms, and its marks are the means around their 10% and 90% points. Its count includes its share of the bonds, so a formally empty shell has one too.", "What a shell has below the lowest energy that is counted, as in the 2s bands of N, O and F, is left out, so its count can be short.", "Energies are from the valence-band top, and states are counted down to −12 eV, or −17 for Tl 6s. A shell may have gaps between its marks, so its centre is a mean and needn't be a level. Weight in a distant band can pull a mark far out, and the centre too.", "The shares of the highest filled and the lowest empty state are means over any states that are degenerate with them. Those within 0.3 eV can differ, since a flatter band nearby can outweigh that state.", "The rest of the states lies in shells that aren't named, such as most elements' outer s, or in no orbital, as between the atoms.", "These states are calculated without spin–orbit coupling, which would split Tl 6p.", "The remaining notes are on the crystal's structure and ground state.", "The gap in r²SCAN is typically 20 to 30% too narrow, by our tests.", "With spin–orbit coupling a gap in r²SCAN is usually too narrow, so it needn't be nearer the real one than the gap without."], "structure": {"cell": {"a": 8.527, "c": 5.088}, "sites": [["Tl", "6c", 0.0904, 0.3594, 0], ["P", "2b", "1/3", "2/3", 0.4871], ["O", "2b", "1/3", "2/3", 0.1794], ["O", "6c", 0.1383, 0.5374, 0.5829]], "relaxed_in": "r²SCAN", "starting_structure": "a calculated one from the Materials Project"}, "values": {"filled_shells": {"Tl 6s": {"electrons_per_atom": 1.7, "centre_eV": -3.26, "lower_mark_eV": -6.0, "upper_mark_eV": -0.6}, "Tl 6p": {"electrons_per_atom": 0.7, "centre_eV": -2.98, "lower_mark_eV": -6.3, "upper_mark_eV": -0.8}, "P 3p": {"electrons_per_atom": 1.1, "centre_eV": -5.4, "lower_mark_eV": -6.3, "upper_mark_eV": -3.5}, "O 2p": {"electrons_per_atom": 5.0, "centre_eV": -3.2, "lower_mark_eV": -6.5, "upper_mark_eV": -1.0}}, "shares_within_0.3_eV_of_the_valence_band_top_percent": {"O 2p": 52, "Tl 6s": 39, "Tl 6p": 8, "the rest": 1}, "shares_within_0.3_eV_of_the_conduction_band_bottom_percent": {"Tl 6p": 80, "O 2p": 5, "Tl 6s": 3, "the rest": 12}, "shares_of_the_highest_filled_state_percent": {"O 2p": 51, "Tl 6s": 42, "Tl 6p": 5, "the rest": 1}, "shares_of_the_lowest_empty_state_percent": {"Tl 6p": 79, "Tl 6s": 4, "O 2p": 2, "the rest": 15}}, "ground_state": {"method": "r²SCAN", "program": "our DFT code", "energy_above_hull_meV_per_atom": 0, "magnetic_order": "none"}, "run_times": {"this_property": ["Our DFT code, r²SCAN single point with density of states (16 atoms, 80 k-points, 704-point k-mesh for the density of states): 24 s on 16 vCPUs (AMD EPYC)."]}}